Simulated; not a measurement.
{"formula": "Tl2AgAlF6", "space_group": "Fm-3m", "property": "electric field gradients and quadrupole couplings", "method": {"name": "r²SCAN", "program": "dft", "known_error": "In our tests on 74 crystals, 83 quadrupole couplings of various elements lay typically 10% from the measured ones, and within 25% four times in five, though small ones can be far off."}, "notes": ["The gradients are for atoms at rest. Vzz is the tensor's principal value of largest size.", "Spin–orbit coupling is left out, which can move the gradients at and beside Tl. In our tests it moved some heavy elements' by next to nothing, and Bi's in Bi₂Se₃ by over half.", "The remaining notes are on the crystal's structure and ground state.", "r²SCAN puts Cu's and Ag's filled d levels too high, so such a compound's gap is typically 1 to 2 eV too narrow, and can close.", "With spin–orbit coupling a gap in r²SCAN is usually too narrow, so it needn't be nearer the real one than the gap without."], "structure": {"cell": {"a": 8.486}, "sites": [["Tl", "8c", 0.25, 0.25, 0.25], ["Ag", "4a", 0, 0, 0], ["Al", "4b", 0.5, 0.5, 0.5], ["F", "24e", 0.2861, 0, 0]], "relaxed_in": "r²SCAN", "starting_structure": "a calculated one from the Open Quantum Materials Database"}, "values": {"sites": {"Tl": {"Vzz_1e21_V_per_m2": 0.0}, "Ag": {"Vzz_1e21_V_per_m2": 0.0}, "Al": {"Vzz_1e21_V_per_m2": 0.0}, "F": {"Vzz_1e21_V_per_m2": 7.31, "asymmetry": 0.0, "Vzz_axis": "along ⟨100⟩ (towards a neighbouring Al)"}}}, "ground_state": {"method": "r²SCAN", "program": "dft", "energy_above_hull_meV_per_atom": 0, "magnetic_order": "none"}, "notes_on_the_results": {"notes": ["Among the atoms of F, Vzz lies along 3 different directions.", "By Löwdin's projections, F's p orbital along the axis of Vzz holds 1.84 electrons, and the two across it 1.92 each on average. These counts move charge from anions to cations, so they compare only between sites with like neighbours, and to about 0.03 electron. In our tests an imbalance of under 0.2 electron followed the gradient poorly."]}, "run_times": {"this_property": ["r²SCAN single point with electric field gradients (10 atoms, 6×6×6 k-mesh): 9 s on 4 vCPUs (Intel Xeon).", "r²SCAN single point (10 atoms, 6×6×6 k-mesh): 8 s on 4 vCPUs (Intel Xeon).", "Together these used 68 vCPU-seconds."]}}